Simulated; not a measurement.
{"formula": "Ga2AsP", "space_group": "P-4m2", "property": "point defect", "of": {"defect": "interstitial P"}, "method": {"name": "HSE06 supercell at one k-point, with the atoms held where r²SCAN left them after a search in PBEsol, and corrected for its size", "program": "VASP 6.6.1, with our DFT code for the band gap and the permittivities, and pydefect 0.10.1 for the correction", "known_error": "This sort of defect wasn't checked systematically, but donors' levels deeper than 0.1 eV were 0.3 eV from measured ones on average, and anion vacancies' 0.5 eV; it binds localised holes less deeply than our study in r²SCAN, by up to 2 eV in the widest gaps."}, "notes": ["Each charge's spin was chosen in PBEsol, at a k-point that splits degenerate levels, so a higher one may be the true one. Only its likeliest places were calculated, so a lower one may have been missed. Only the nearest neighbours are listed, so longer bonds may be left out.", "The remaining notes are on the crystal's structure and ground state.", "The gap in r²SCAN is typically 20 to 30% too narrow, by our tests."], "caution": "Some of these results are doubtful; see the notes after them.", "structure": {"cell": {"a": 3.929, "c": 5.559}, "sites": [["Ga", "2g", 0, 0.5, 0.2585], ["As", "1a", 0, 0, 0], ["P", "1c", 0.5, 0.5, 0.5]], "relaxed_in": "r²SCAN", "starting_structure": "an ordered model of a disordered alloy, made by putting other elements into a structure from the Materials Project or the Crystallography Open Database and relaxing it with the learned potential PET-OMat"}, "values": {"host_band_gap_eV": 1.89, "stable_charges": [1, 0, -1], "transition_levels": [{"charges": "+1/0", "above_valence_band_eV": 0.77, "below_conduction_band_eV": 1.12}, {"charges": "0/-1", "above_valence_band_eV": 1.01, "below_conduction_band_eV": 0.88}]}, "ground_state": {"method": "r²SCAN", "program": "our DFT code", "energy_above_hull_meV_per_atom": 8, "magnetic_order": "none"}, "notes_on_the_results": {"notes": ["Charges from +3 to −3 were calculated, in a supercell of 48 atoms whose images lie 10.4 Å apart. There, at one mean-value k-point, away from Γ, VASP relaxed 25 defect structures with PBEsol, and then, with r²SCAN, the best at each charge that the defect held. A relaxation stops, often at its first step in the second functional, once it is predicted to gain under 4 meV more in the first or 8 meV in the second, and that gain is counted. One that runs out of steps may have up to 50 meV left. The size correction (after Kumagai and Oba) uses a static permittivity of 12.3.", "VASP then ran HSE06 on five of the defect's structures and on the perfect cell, with the atoms held. Those are the states that were stable in r²SCAN or might become so, and the hybrid hasn't tested any other charge. The valence-band top is the perfect cell's highest level, moved by r²SCAN's step from its k-point to the true top, and the gap of 1.9 eV is HSE06's by our DFT code.", "As the Fermi level rises through the gap, the defect's charge goes from +1 to 0, then −1. (+1/0) lies 0.77 eV above the valence-band top and 1.12 eV below the conduction-band bottom. (0/−1) lies 1.01 eV above the valence-band top and 0.88 eV below the conduction-band bottom.", "Counting from the valence-band top, the study from r²SCAN's energies, in the same gap, has (+1/0) unsettled at 0.55 eV; (0/−1) at 1.00 eV. That study's energy at a charge of 0 isn't plain r²SCAN's, whose self-interaction tends to spread a carrier. The trapped hole's energy is taken from its orbital, as calculated in the same structure without that carrier.", "At a charge of −1, it has 1 P at 2.13 Å and 2 Ga at 2.26 to 2.29 Å, and one P atom has moved 1.1 Å away from it. At a charge of 0, with one unpaired electron and 60% of the atoms' spin on two P, it has 1 P at 2.06 Å and 2 Ga at 2.27 to 2.34 Å, and one P atom has moved 1.0 Å away from it. At a charge of +1, it has 1 P at 2.16 Å, 1 Ga at 2.22 Å and 1 As at 2.37 Å, and one Ga atom has moved 0.8 Å away from it.", "With self-interaction taken out, the study in r²SCAN traps a hole 1.00 eV from the valence-band top, at a charge of 0. Methods can differ by half an eV or more on such a carrier, even on one structure.", "Another form of this crystal is 4 meV per atom lower, so this one may be unstable to a distortion that this supercell can't hold."]}, "run_times": {"this_property": ["Our DFT code, r²SCAN single point (4 atoms, 96 k-points): 5 s on 4 vCPUs (AMD EPYC).", "Our DFT code, HSE06 single point with band energies (4 atoms, 108 k-points, bands at 1 k-point): 13 s on 16 vCPUs (AMD EPYC).", "Our DFT code, r²SCAN single point with band energies (4 atoms, 216 k-points, bands at 4 k-points): 7 s on 4 vCPUs (AMD EPYC).", "Our DFT code, r²SCAN DFPT Γ-point phonons, permittivity and Born charges with their ground state (4 atoms, 245 k-points, 1,183-point k-mesh for the density and further k-points of its own for the field's response): 41 s on 4 vCPUs (AMD EPYC).", "pydefect, finite-size charge corrections, 38 runs: 2 to 3 s each on 4 vCPUs (AMD EPYC), summing to 81 s.", "Its runs, timed or not, include those on the perfect crystal, and the semilocal search for the defect's structures."]}}